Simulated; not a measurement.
{"formula": "ZnCo2SbO6", "space_group": "P1", "property": "Bader charges", "method": {"name": "r²SCAN+U (U = 2.3 eV on Co), with Bader's analysis of the density", "program": "our DFT code", "known_error": "In our tests on over 100 crystals, our DFT code's and VASP's mean charges of an element differed by 0.01 e in the median, and by about 0.3 e at most, in perchlorates, where our DFT code's match a calculation with all the electrons."}, "notes": ["Sites are numbered by element in the order of the structure's list, and are given only where an element's atoms differ by 0.05 e or more.", "A Bader charge is not an oxidation state: in a salt it's usually smaller, and in an alloy it also counts how the atoms share the space.", "Our own script averages the atoms' charges, and gives any maximum of the density on a bond between two like atoms of a non-metal or metalloid to those atoms.", "The values leave out spin–orbit coupling.", "The remaining notes are on the crystal's structure and ground state.", "In our tests on oxides, the gap in r²SCAN with a U missed measured ones by 0.5 eV on average, and was about as often too wide as too narrow.", "r²SCAN+U can choose the wrong magnetic order, or give one to a crystal that really has none.", "With a U, an order of the d orbitals can distort a crystal far more than it really does."], "caution": "The crystal's structure or ground state is in some doubt; see the notes after the results.", "structure": {"cell": {"a": 5.08, "b": 5.136, "c": 5.46, "alpha": 62.25, "beta": 89.51, "gamma": 61.36}, "sites": [["Zn", "1a", 0, 0, 0], ["Co", "1a", 0.2677, 0.4615, 0.8158], ["Co", "1a", 0.7824, 0.4331, 0.3636], ["Sb", "1a", 0.4748, 0.0449, 0.439], ["O", "1a", 0.0738, 0.5222, 0.1682], ["O", "1a", 0.2024, 0.9317, 0.6584], ["O", "1a", 0.3899, 0.941, 0.1521], ["O", "1a", 0.5814, 0.2403, 0.6328], ["O", "1a", 0.6865, 0.2511, 0.1632], ["O", "1a", 0.8598, 0.5715, 0.6217]], "relaxed_in": "r²SCAN+U (U = 2.3 eV on Co)", "starting_structure": "a calculated one from the Alexandria database"}, "values": {"mean_charges_e": {"Zn": 1.4, "Co": 1.5, "Sb": 3.01, "O": -1.23}, "charges_of_unlike_sites_e": {"Co1": 1.43, "Co2": 1.57, "O1": -1.22, "O2": -1.27, "O3": -1.27, "O4": -1.21, "O5": -1.21, "O6": -1.22}, "mean_basin_volumes_Å3": {"Zn": 9.2, "Co": 8.6, "Sb": 9.1, "O": 11.8}}, "ground_state": {"method": "r²SCAN+U", "program": "our DFT code", "energy_above_hull_meV_per_atom": 97, "magnetic_order": "antiferromagnetic"}, "notes_on_the_results": {"notes": ["The remaining notes are on the crystal's structure and ground state.", "The crystal's relaxation began in space group R3 with 10 atoms in the primitive cell, and didn't keep that symmetry."]}, "run_times": {"this_property": ["Our DFT code, r²SCAN+U single point with Bader charges (20 atoms, 192 k-points, spin-polarised): 2.8 min on 16 vCPUs (AMD EPYC)."]}}